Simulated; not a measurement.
{"formula": "Rb2PuO4", "space_group": "I4/mmm", "property": "relaxed structure and formation energy", "method": {"name": "r²SCAN+U (U = 1 eV on Pu)", "program": "dft", "known_error": "On 18 oxides and halides of Np and Pu in our tests, each left out of the fit of its elements' energies, it missed measured formation enthalpies by 0.04 eV per atom on average, but, partly against estimated enthalpies, it put some halides 0.05 to 0.27 too low."}, "notes": ["A learned potential took the relaxation's first steps, and DFT finished it. No distortion of lower symmetry was looked for, except any that an order of spins or orbitals brings, so the crystal may be unstable against one.", "The values with spin–orbit coupling rest on a further run, with no atom moved and the spins started along c. All the others leave it out.", "The hull is built from a list of measured and predicted phases of these elements, in the same method. Most of those were relaxed by a learned potential and then loosely by DFT, which in a few left the potential's cell as it was.", "The energies of the metals with a U, and of O₂, F₂ and Cl₂, each have a shift that is fitted to measured formation enthalpies.", "The density takes Pu's mass number as 244.", "A label such as O1 counts that element's sites, in the structure's order.", "The formation energy is relative to bcc Rb, Pu's fitted energy and O₂'s fitted energy.", "Our list of phases has no other structure of this formula, so none was compared.", "The relaxed crystal is itself among the listed phases, one from the Materials Project.", "The moments on plutonium are the spins alone, without the orbital moment, which opposes the spin and is usually as large or larger. The real moments on plutonium, and their order, may be quite different, or they may vanish.", "Plutonium has no stable isotope, so this crystal is radioactive.", "Its gap is called direct or indirect in the zone of the magnetic cell, which is twice as large as the crystal's primitive cell and folds its bands.", "The formation energy isn't corrected for spin–orbit coupling.", "In our tests on NpO₂ and PuO₂, the gap in r²SCAN+U was 0.9 to 1.4 eV too narrow (against the measured gaps in McCleskey et al., J. Appl. Phys. 113, 013515, 2013).", "r²SCAN+U can choose the wrong magnetic order, or give one to a crystal that really has none."], "caution": "Some of these results are doubtful; see the notes after them.", "values": {"formation_energy_eV_per_atom": -2.441, "energy_above_hull_meV_per_atom": 0, "band_gap_eV": 1.13, "gap_is_direct": false, "least_direct_gap_eV": 1.42, "density_g_per_cm3": 6.1, "volume_Å3_per_atom": 18.63, "magnetic_order": "antiferromagnetic", "kind_of_order_is_decided_in_this_method": true, "net_moment_μB_per_formula_unit": 0.0, "band_gap_with_spin_orbit_eV": 1.09, "dimensions_of_bonding": 3, "is_polar": false, "nearest_neighbours_Å": {"Pu–O": 1.88, "Rb–O": 2.93}, "neighbours": {"Rb": "9 O (1 at 2.93, 4 at 2.99 and 4 at 3.09 Å)", "Pu": "6 O (2 at 1.88 and 4 at 2.18 Å, the nearest two 180° apart) [PuO₆ octahedron, uneven bonds]", "O1": "2 Pu at 2.18 Å (180° apart) and 4 Rb at 2.99 Å", "O2": "1 Pu at 1.88 Å and 5 Rb (1 at 2.93 and 4 at 3.09 Å)"}, "shortest_distances_of_other_pairs_Å": {"Rb–Pu": 3.7}, "lowest_mixture_of_other_formulas": [{"formula": "Rb5Pu3O12", "space_group": "P-62m", "share_of_atoms": 0.571, "formation_energy_eV_per_atom": -2.396, "structure_is_from": "Alexandria"}, {"formula": "Rb5PuO6", "space_group": "C2/m", "share_of_atoms": 0.343, "formation_energy_eV_per_atom": -2.041, "structure_is_from": "Alexandria"}, {"formula": "PuO2", "space_group": "Fm-3m", "share_of_atoms": 0.086, "formation_energy_eV_per_atom": -3.613, "structure_is_from": "the Materials Project"}], "energy_above_that_mixture_meV_per_atom": -63}, "structure": {"cell": {"a": 4.361, "c": 13.718}, "sites": [["Rb", "4e", 0, 0, 0.3509], ["Pu", "2a", 0, 0, 0], ["O", "4c", 0, 0.5, 0], ["O", "4e", 0, 0, 0.137]], "relaxed_in": "r²SCAN+U (U = 1 eV on Pu)", "before_relaxation": {"source": "a calculated one from the Materials Project", "space_group": "I4/mmm", "cell": {"a": 4.324, "c": 13.824}, "sites": [["Rb", "4e", 0, 0, 0.3486], ["Pu", "2a", 0, 0, 0], ["O", "4c", 0, 0.5, 0], ["O", "4e", 0, 0, 0.1374]]}}, "notes_on_the_results": {"notes": ["Through its 6 O, Pu shares corners with 4 Pu (Pu–O–Pu 180°). That count leaves out Rb.", "An order of the f orbitals strains the crystal by up to 0.3% and shifts atoms by up to 0.03 Å, which is averaged out in the structure that is given.", "Occupations of the f shells' natural orbitals, out of 1 for each spin, with U = 1 eV on Pu: Pu, majority 0.99, 0.98, 0.61, 0.33, 0.31, 0.20, 0.18 and minority 0.44, 0.22 × 2, 0.14 × 2, 0.09, 0.00. These 5f orbitals are found without spin–orbit coupling, which would mix them, so the real states are combinations of them.", "The electrons with a U may settle in several states, and this is the lowest that a search found in this cell. The orbitals with a U have less symmetry than the starting structure, and the atoms were free to follow."]}, "run_times": {"relaxation_and_ground_state": ["r²SCAN+U single point, 16 runs: from 13 s (7 atoms, 96 k-points, light settings) to 81 s (7 atoms, 288 k-points, spin-polarised) on 4 vCPUs, summing to 7.7 min.", "r²SCAN+U single point, 3 runs (spin-polarised, light settings): from 9 s (14 atoms, 48 k-points) to 12 s (28 atoms, 24 k-points) on 16 vCPUs (AMD EPYC), summing to 30 s.", "r²SCAN+U search for the lowest filling of the orbitals, 3 runs (spin-polarised, light settings): from 20 s (14 atoms, 15 k-points) to 3.5 min (7 atoms, 32 k-points) on 4 vCPUs (Intel Xeon), summing to 5.7 min.", "r²SCAN+U relaxation (7 atoms, 147 k-points, spin-polarised, 7 steps): 3.9 min on 4 vCPUs (Intel Xeon).", "r²SCAN+U relaxation, 4 runs (spin-polarised): from 15 s (7 atoms, 144 k-points, 4 steps) to 68 s (14 atoms, 144 k-points, 5 steps) on 16 vCPUs (AMD EPYC), summing to 2.6 min.", "r²SCAN+U single point with band energies, 2 runs (14 atoms, 144 k-points, spin-polarised): 26 s (bands at 33 k-points) and 27 s (bands at 85 k-points) on 16 vCPUs (AMD EPYC).", "r²SCAN+U single point with band energies (14 atoms, 36 k-points, bands at 11 k-points, spin-polarised): 71 s on 4 vCPUs (Intel Xeon).", "r²SCAN+U+SOC single point with band energies (14 atoms, 36 k-points, bands at 11 k-points): 1.7 min on 16 vCPUs (Intel Xeon).", "Together these used 2.8 vCPU-hours."]}}